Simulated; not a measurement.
{"formula": "Na2B8O13", "space_group": "P2_1/c", "property": "cell", "units": {"volume": "Å³ per atom", "a": "Å", "b": "Å", "c": "Å", "β": "degrees"}, "notes": ["A calculated cell leaves out zero-point and thermal expansion, unless its method names them.", "The starting structure is a measured one from the Crystallography Open Database, with 92 atoms in the primitive cell.", "A method without structure_from relaxed the crystal itself. Its time sums all of its runs on this crystal, with any search of magnetic orders. A method with structure_from starts from that ground state, whose runs its time leaves out, and so does one with relaxed_again_from, which then relaxes the crystal by its own method. Runs on elements and free atoms, which many crystals share, are mostly left out too. Machines differ, so like runs' times can differ severalfold. K-points are counted before symmetry."], "calculated": {"learned potentials": [{"method": "MACE-MPA-0 (a learned potential that was trained on PBE), at its own relaxed structure and not DFT's", "program": "UPET 0.3.1; MACE 0.3.16; ASE 3.30", "calculation": "a look by learned potentials", "values": {"volume": 11.48}, "vCPU_hours": 3.7, "longest_run": "The learned potentials MACE-MPA-0, PET-MAD, PET-OMat and PET-OMATPES, relaxation in each (92 atoms): 7.0 min on 4 vCPUs (AMD EPYC)", "time_is_shared_with": ["PET-MAD", "PET-OMATPES", "PET-OMat"]}, {"method": "PET-MAD (a learned potential that was trained on r²SCAN), at its own relaxed structure and not DFT's", "program": "UPET 0.3.1; MACE 0.3.16; ASE 3.30", "calculation": "a look by learned potentials", "values": {"volume": 10.45}, "vCPU_hours": 3.7, "longest_run": "The learned potentials MACE-MPA-0, PET-MAD, PET-OMat and PET-OMATPES, relaxation in each (92 atoms): 7.0 min on 4 vCPUs (AMD EPYC)", "time_is_shared_with": ["PET-OMATPES", "PET-OMat", "MACE-MPA-0"]}, {"method": "PET-OMat (a learned potential that was trained on PBE), at its own relaxed structure and not DFT's", "program": "UPET 0.3.1; MACE 0.3.16; ASE 3.30", "calculation": "a look by learned potentials", "values": {"volume": 11.28}, "vCPU_hours": 3.7, "longest_run": "The learned potentials MACE-MPA-0, PET-MAD, PET-OMat and PET-OMATPES, relaxation in each (92 atoms): 7.0 min on 4 vCPUs (AMD EPYC)", "time_is_shared_with": ["PET-MAD", "PET-OMATPES", "MACE-MPA-0"]}, {"method": "PET-OMATPES (a learned potential that was trained on r²SCAN), at its own relaxed structure and not DFT's", "program": "UPET 0.3.1; MACE 0.3.16; ASE 3.30", "calculation": "a look by learned potentials", "values": {"volume": 10.32}, "vCPU_hours": 3.7, "longest_run": "The learned potentials MACE-MPA-0, PET-MAD, PET-OMat and PET-OMATPES, relaxation in each (92 atoms): 7.0 min on 4 vCPUs (AMD EPYC)", "time_is_shared_with": ["PET-MAD", "PET-OMat", "MACE-MPA-0"]}], "the local density approximation": [{"method": "LDA", "program": "our DFT code", "values": {"volume": 9.92, "a": 8.246, "b": 17.544, "c": 6.407, "β": 100.13}, "vCPU_hours": 0.87, "longest_run": "Our DFT code, LDA single point (92 atoms, 12 k-points, spin-polarised): 51 s on 16 vCPUs (Intel Xeon)"}], "GGAs": [{"method": "AM05", "program": "VASP 6.6.1", "values": {"volume": 11.18, "a": 8.64, "b": 18.044, "c": 6.614, "β": 93.99}}, {"method": "BLYP", "program": "our DFT code", "values": {"volume": 11.65, "a": 8.78, "b": 18.243, "c": 6.707, "β": 93.55}, "vCPU_hours": 0.98, "longest_run": "Our DFT code, BLYP relaxation (92 atoms, 12 k-points, 10 steps): 68 s on 16 vCPUs (Intel Xeon)"}, {"method": "PBE", "program": "VASP 6.6.1", "values": {"volume": 11.25, "a": 8.644, "b": 18.086, "c": 6.636, "β": 93.98}}, {"method": "PBE", "program": "our DFT code", "values": {"volume": 11.26, "a": 8.649, "b": 18.09, "c": 6.639, "β": 93.95}, "vCPU_hours": 0.99, "longest_run": "Our DFT code, PBE single point (92 atoms, 36 k-points): 64 s on 16 vCPUs (Intel Xeon)"}, {"method": "PBEsol", "program": "our DFT code", "values": {"volume": 10.74, "a": 8.484, "b": 17.9, "c": 6.538, "β": 95.72}, "vCPU_hours": 0.79, "longest_run": "Our DFT code, PBEsol single point with band energies (92 atoms, 12 k-points, bands at 34 k-points): 60 s on 16 vCPUs (Intel Xeon)"}, {"method": "PBEsol", "program": "VASP 6.6.1", "values": {"volume": 10.74, "a": 8.48, "b": 17.897, "c": 6.543, "β": 95.77}}, {"method": "revPBE", "program": "our DFT code", "caution": "Some of these results are doubtful; see the notes after them.", "values": {"volume": 11.85, "a": 8.823, "b": 18.324, "c": 6.755, "β": 93.11}, "vCPU_hours": 0.96, "longest_run": "Our DFT code, revPBE relaxation (92 atoms, 12 k-points, 10 steps): 68 s on 16 vCPUs (Intel Xeon)", "notes_on_the_results": {"notes": ["Its relaxation moved far from the starting structure, so its bonding may differ from the real crystal's."]}}, {"method": "RPBE", "program": "our DFT code", "caution": "Some of these results are doubtful; see the notes after them.", "values": {"volume": 11.92, "a": 8.837, "b": 18.352, "c": 6.771, "β": 93.03}, "vCPU_hours": 0.87, "longest_run": "Our DFT code, RPBE single point with band energies (92 atoms, 12 k-points, bands at 34 k-points): 53 s on 16 vCPUs (Intel Xeon)", "notes_on_the_results": {"notes": ["Its relaxation moved far from the starting structure, so its bonding may differ from the real crystal's."]}}], "GGAs with dispersion forces": [{"method": "BEEF-vdW", "program": "VASP 6.6.1", "values": {"volume": 11.08, "a": 8.56, "b": 18.023, "c": 6.624, "β": 94.1}}, {"method": "optB86b-vdW", "program": "VASP 6.6.1", "values": {"volume": 10.4, "a": 8.348, "b": 17.787, "c": 6.508, "β": 97.92}}, {"method": "optB88-vdW", "program": "VASP 6.6.1", "values": {"volume": 10.41, "a": 8.352, "b": 17.789, "c": 6.507, "β": 97.95}}, {"method": "PBE+D3", "program": "our DFT code", "values": {"volume": 10.65, "a": 8.429, "b": 17.875, "c": 6.542, "β": 96.07}, "vCPU_hours": 0.71, "longest_run": "Our DFT code, PBE+D3 single point (92 atoms, 12 k-points, spin-polarised): 34 s on 16 vCPUs (AMD EPYC)"}, {"method": "rev-vdW-DF2", "program": "VASP 6.6.1", "values": {"volume": 10.46, "a": 8.371, "b": 17.806, "c": 6.516, "β": 97.7}}, {"method": "revPBE+D3", "program": "our DFT code", "values": {"volume": 10.71, "a": 8.429, "b": 17.914, "c": 6.554, "β": 95.3}, "vCPU_hours": 0.83, "longest_run": "Our DFT code, revPBE+D3 single point (92 atoms, 12 k-points, spin-polarised): 54 s on 16 vCPUs (Intel Xeon)"}, {"method": "rVV10", "program": "VASP 6.6.1", "values": {"volume": 10.47, "a": 8.372, "b": 17.83, "c": 6.519, "β": 98.09}}, {"method": "vdW-DF-cx", "program": "VASP 6.6.1", "values": {"volume": 10.55, "a": 8.392, "b": 17.858, "c": 6.529, "β": 97.27}}, {"method": "vdW-DF2", "program": "VASP 6.6.1", "values": {"volume": 10.88, "a": 8.487, "b": 17.998, "c": 6.592, "β": 96.31}}, {"method": "vdW-DF3-opt2", "program": "VASP 6.6.1", "values": {"volume": 10.35, "a": 8.339, "b": 17.752, "c": 6.497, "β": 98.21}}], "meta-GGAs": [{"method": "LAK", "program": "VASP 6.6.1", "values": {"volume": 10.28, "a": 8.322, "b": 17.712, "c": 6.479, "β": 98.06}}, {"method": "MS2", "program": "VASP 6.6.1", "values": {"volume": 10.55, "a": 8.426, "b": 17.785, "c": 6.511, "β": 95.75}}, {"method": "revTPSS", "program": "VASP 6.6.1", "values": {"volume": 11.07, "a": 8.586, "b": 18.02, "c": 6.599, "β": 94.29}}, {"method": "r²SCAN", "program": "our DFT code", "values": {"volume": 10.45, "a": 8.38, "b": 17.788, "c": 6.502, "β": 97.52}, "vCPU_hours": 1.0, "longest_run": "Our DFT code, r²SCAN relaxation (92 atoms, 12 k-points, 7 steps): 67 s on 16 vCPUs (Intel Xeon)"}, {"method": "r²SCAN", "program": "VASP 6.6.1", "values": {"volume": 10.42, "a": 8.364, "b": 17.773, "c": 6.496, "β": 97.14}}, {"method": "r²SCAN+D3", "program": "our DFT code", "values": {"volume": 10.2, "a": 8.308, "b": 17.687, "c": 6.464, "β": 98.76}, "vCPU_hours": 0.88, "longest_run": "Our DFT code, r²SCAN+D3 single point with band energies (92 atoms, 12 k-points, bands at 42 k-points): 50 s on 16 vCPUs (Intel Xeon)"}, {"method": "r²SCAN+D4", "program": "our DFT code", "values": {"volume": 10.25, "a": 8.315, "b": 17.704, "c": 6.472, "β": 98.37}, "vCPU_hours": 1.0, "longest_run": "Our DFT code, r²SCAN+D4 single point (92 atoms, 48 k-points): 63 s on 16 vCPUs (Intel Xeon)"}, {"method": "r²SCAN+rVV10", "program": "our DFT code", "values": {"volume": 10.12, "a": 8.279, "b": 17.653, "c": 6.453, "β": 99.03}, "vCPU_hours": 0.72, "longest_run": "Our DFT code, r²SCAN+rVV10 relaxation (92 atoms, 12 k-points, 8 steps): 36 s on 16 vCPUs (Intel Xeon)"}, {"method": "SCAN", "program": "VASP 6.6.1", "values": {"volume": 10.31, "a": 8.337, "b": 17.717, "c": 6.474, "β": 97.34}}], "hybrid functionals": [{"method": "B3LYP", "program": "our DFT code", "values": {"volume": 11.2, "a": 8.652, "b": 18.042, "c": 6.617, "β": 93.99}, "vCPU_hours": 3.9, "longest_run": "Our DFT code, B3LYP relaxation (92 atoms, 6 k-points, 9 steps): 4.3 min on 32 vCPUs (Intel Xeon)"}, {"method": "HSE06", "program": "our DFT code", "values": {"volume": 10.89, "a": 8.542, "b": 17.918, "c": 6.564, "β": 94.44}, "vCPU_hours": 2.8, "longest_run": "Our DFT code, HSE06 relaxation (92 atoms, 6 k-points, 9 steps): 2.6 min on 32 vCPUs (Intel Xeon)"}, {"method": "HSE06", "program": "VASP 6.6.1", "values": {"volume": 10.86, "a": 8.529, "b": 17.913, "c": 6.564, "β": 94.72}}, {"method": "HSE06+D3", "program": "our DFT code", "values": {"volume": 10.3, "a": 8.339, "b": 17.705, "c": 6.475, "β": 97.54}, "vCPU_hours": 3.0, "longest_run": "Our DFT code, HSE06+D3 relaxation (92 atoms, 6 k-points, 8 steps): 3.1 min on 32 vCPUs (Intel Xeon)"}, {"method": "HSEsol", "program": "our DFT code", "values": {"volume": 10.49, "a": 8.422, "b": 17.779, "c": 6.493, "β": 96.83}, "vCPU_hours": 11, "longest_run": "Our DFT code, HSEsol relaxation (92 atoms, 6 k-points, 9 steps): 14 min on 32 vCPUs (AMD EPYC)"}, {"method": "PBE0", "program": "our DFT code", "values": {"volume": 10.88, "a": 8.541, "b": 17.915, "c": 6.561, "β": 94.51}, "vCPU_hours": 3.1, "longest_run": "Our DFT code, PBE0 relaxation (92 atoms, 6 k-points, 9 steps): 2.8 min on 32 vCPUs (Intel Xeon)"}, {"method": "r²SCAN0", "program": "our DFT code", "values": {"volume": 10.31, "a": 8.349, "b": 17.709, "c": 6.473, "β": 97.57}, "vCPU_hours": 3.0, "longest_run": "Our DFT code, r²SCAN0 relaxation (92 atoms, 6 k-points, 8 steps): 2.7 min on 32 vCPUs (Intel Xeon)"}, {"method": "r²SCANh", "program": "our DFT code", "values": {"volume": 10.39, "a": 8.368, "b": 17.757, "c": 6.491, "β": 97.54}, "vCPU_hours": 2.1, "longest_run": "Our DFT code, r²SCANh relaxation (92 atoms, 6 k-points, 6 steps): 68 s on 32 vCPUs (AMD EPYC)"}]}, "without_a_value": [{"methods": ["r²SCAN-L in VASP"], "why": "Our set-up doesn't run it."}, {"methods": ["OFR2 in VASP"], "why": "Our set-up doesn't run it."}, {"methods": ["r²SCAN in ABINIT"], "why": "It gave no result. Our own script stopped ABINIT's run of band energies, because its log had been silent for 30 minutes. But ABINIT logs only the first k-point of such a run, so it was probably still working. That is listed as an error, though the stop was ours."}]}